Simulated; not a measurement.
{"material": "amorphous Ti₀.₉P₀.₁O₂.₀₅ on InP", "family": "amorphous insulators on silicon, germanium and other cubic channels", "design": {"channel": "InP", "host": "Ti", "guest": "P", "share": 0.1, "nitrogen": 0}, "what": "one cell of amorphous Ti₀.₉P₀.₁O₂.₀₅", "formula": "Ti31O72P4", "method": "Quenched from the melt with the learned potential PET-MAD, which also gave the vibrations, and relaxed with its cell in r²SCAN (our DFT code). The gap with vibrations is from one snapshot, so its difference from the gap at rest is noisy. A gap is at Γ. It passes over one filled level for every 20 anions, and up to as many empty ones that are spread over fewer than ten atoms. Our DFT code is version 0.2.0, and VASP is version 6.6.1, in our patched build r10. PET-MAD gives forces in two ways, as the gradient of its energy and by a quicker direct prediction, which needn't agree with it. This cell was quenched with the gradient, and the glasses in the method's own check against measurements with the direct forces. The optical permittivity is from r²SCAN in VASP.", "check_against_measurements": {"summary": "This method failed its check, against internal photoemission from one group on 12 channels and photoemission from seven groups on silicon. Between channels, a change in the insulator's conduction edge over the channel's valence edge was 0.68 eV off (root mean square), where 0.5 was allowed and predicting no change gives 0.70. A change of insulator was 0.69 eV off for electrons, against 0.64, and 0.87 for holes, against 0.92. Without silica, both were about twice as far off as predicting no change. Against internal photoemission, the conduction edges of insulators other than silica lay 0.5 eV too low on silicon, on average, and 0.5 eV too high on germanium. Barriers for holes were 0.7 eV too high on average, and Al₂O₃'s and HfO₂'s on silicon 0.9 to 2.3 eV too high. Nine of the alloy channels weren't compared, SiGe among them. The channel's gap, which the barrier for electrons subtracts, is unchecked, as are the density, the permittivity and the bonds.", "properties": {}}, "caveats": ["By our own rule, a cell is partly crystallised if its cations' strongest Bragg peak is over half a perfect crystal's. Glassy ones have 0.15 to 0.4 of it, and some lie between.", "The hybrid's gaps of these glasses can miss those of real films by about 2 eV either way. Silica's is 9.9 eV against a measured 8.9 (Afanas'ev and Stesmans, 2000)."], "quench_ps": 14.7, "partly_crystallised": false, "density_g_cm3": 2.963, "optical_permittivity_zz": 4.01, "gap_ev": {"r2scan": 3.534, "hse06": 4.718, "dielectric_dependent_pbe0": 5.478, "dielectric_dependent_pbe0_with_vibrations": 4.943}, "cations": {"P": {"anions_around": 4.0, "median_bond_angstrom": 1.532}, "Ti": {"anions_around": 5.065, "median_bond_angstrom": 1.879}}, "largest_force_left_ev_angstrom": 0.038, "structure_from_learned_potential": {"lattice_angstrom": [[11.589, 0.0, 0.0], [0.0, 11.589, 0.0], [0.0, 0.0, 11.589]], "sites_fractional": [["Ti", 0.7871, 0.286, 0.4775], ["Ti", 0.0441, 0.1588, 0.5411], ["P", 0.7459, 0.0505, 0.8591], ["O", 0.9254, 0.0334, 0.13], ["O", 0.4806, 0.7765, 0.5902], ["Ti", 0.1393, 0.608, 0.9209], ["O", 0.6075, 0.6589, 0.4373], ["Ti", 0.4526, 0.2668, 0.0598], ["O", 0.3814, 0.634, 0.3686], ["O", 0.6153, 0.9744, 0.1629], ["O", 0.5017, 0.2547, 0.617], ["O", 0.0033, 0.5498, 0.9641], ["O", 0.8607, 0.1016, 0.8167], ["O", 0.5013, 0.0113, 0.5936], ["O", 0.7978, 0.3746, 0.9815], ["O", 0.5065, 0.493, 0.5801], ["O", 0.0517, 0.1674, 0.6962], ["O", 0.962, 0.2692, 0.463], ["O", 0.2047, 0.4108, 0.5817], ["Ti", 0.1756, 0.8459, 0.8211], ["O", 0.2021, 0.1271, 0.2157], ["Ti", 0.159, 0.5469, 0.6698], ["O", 0.4485, 0.1916, 0.197], ["O", 0.7969, 0.8663, 0.5328], ["O", 0.2425, 0.7745, 0.2318], ["Ti", 0.2476, 0.8446, 0.0953], ["Ti", 0.3495, 0.0814, 0.2411], ["Ti", 0.7551, 0.7233, 0.4711], ["O", 0.8167, 0.3561, 0.332], ["P", 0.2199, 0.3377, 0.473], ["Ti", 0.5224, 0.6029, 0.2969], ["O", 0.2714, 0.965, 0.9189], ["O", 0.4345, 0.5601, 0.9444], ["O", 0.7682, 0.6384, 0.982], ["O", 0.5949, 0.3498, 0.1306], ["O", 0.8782, 0.6209, 0.4691], ["Ti", 0.6732, 0.8508, 0.2644], ["O", 0.0077, 0.2515, 0.2012], ["O", 0.9876, 0.7537, 0.202], ["Ti", 0.5054, 0.8727, 0.0765], ["Ti", 0.4961, 0.3641, 0.4966], ["O", 0.7876, 0.8615, 0.1152], ["O", 0.5932, 0.7898, 0.9658], ["O", 0.1198, 0.6988, 0.7795], ["Ti", 0.6558, 0.3942, 0.2756], ["Ti", 0.472, 0.7047, 0.8858], ["O", 0.3472, 0.3342, 0.4391], ["Ti", 0.6967, 0.2705, 0.031], ["O", 0.0707, 0.1553, 0.973], ["O", 0.056, 0.9519, 0.8263], ["Ti", 0.2552, 0.7205, 0.3795], ["O", 0.3912, 0.0954, 0.7909], ["O", 0.7477, 0.9203, 0.861], ["O", 0.4003, 0.0342, 0.381], ["O", 0.2519, 0.6497, 0.5842], ["Ti", 0.8527, 0.5175, 0.933], ["Ti", 0.9657, 0.6498, 0.3236], ["O", 0.9759, 0.5065, 0.2642], ["O", 0.5518, 0.6479, 0.7672], ["O", 0.1437, 0.3785, 0.3734], ["O", 0.3145, 0.8418, 0.4688], ["O", 0.7322, 0.0995, 0.9838], ["O", 0.0107, 0.5332, 0.633], ["Ti", 0.833, 1.0, 0.4642], ["O", 0.1945, 0.5017, 0.8142], ["Ti", 0.7645, 0.0511, 0.159], ["Ti", 0.0197, 0.0979, 0.8337], ["O", 0.6741, 0.5395, 0.2447], ["O", 0.2237, 0.8909, 0.6783], ["O", 0.9276, 0.8099, 0.9632], ["O", 0.3478, 0.1557, 0.9911], ["O", 0.516, 0.4476, 0.3455], ["Ti", 0.5163, 0.124, 0.6945], ["O", 0.7971, 0.3968, 0.5846], ["Ti", 0.3231, 0.7784, 0.6338], ["P", 0.3674, 0.5263, 0.0545], ["O", 0.7916, 0.7533, 0.3183], ["Ti", 0.5645, 0.6373, 0.6092], ["O", 0.1021, 0.6704, 0.3913], ["Ti", 0.9867, 0.3557, 0.3111], ["O", 0.2427, 0.5674, 0.0461], ["O", 0.9892, 0.0248, 0.4827], ["O", 0.6529, 0.0979, 0.7784], ["O", 0.7455, 0.2008, 0.1733], ["Ti", 0.7692, 0.794, 0.9726], ["O", 0.3682, 0.9531, 0.1495], ["O", 0.5628, 0.2494, 0.9486], ["Ti", 0.8543, 0.5356, 0.626], ["O", 0.6336, 0.3012, 0.4294], ["O", 0.7802, 0.1329, 0.5276], ["O", 0.433, 0.5686, 0.1586], ["O", 0.3503, 0.7604, 0.7974], ["O", 0.115, 0.9464, 0.1083], ["O", 0.7851, 0.9975, 0.3115], ["O", 0.7257, 0.6466, 0.6202], ["P", 0.3729, 0.0494, 0.9153], ["O", 0.4844, 0.9901, 0.9543], ["O", 0.5983, 0.888, 0.3991], ["Ti", 0.968, 0.867, 0.1016], ["O", 0.1669, 0.767, 0.9771], ["O", 0.3602, 0.3931, 0.0561], ["O", 0.1888, 0.2085, 0.4986], ["Ti", 0.0703, 0.1181, 0.1257], ["O", 0.5581, 0.7624, 0.2057], ["O", 0.8368, 0.523, 0.7817], ["Ti", 0.4636, 0.9227, 0.4702], ["O", 0.3876, 0.7782, 0.0282]]}, "structure_after_r2scan": {"lattice_angstrom": [[11.625, -0.035, -0.399], [-0.035, 11.522, -0.04], [-0.399, -0.04, 11.561]], "sites_fractional": [["Ti", 0.7909, 0.2823, 0.4765], ["Ti", 0.0497, 0.1618, 0.545], ["P", 0.7427, 0.0499, 0.8566], ["O", 0.9284, 0.0344, 0.1405], ["O", 0.485, 0.7751, 0.5886], ["Ti", 0.1345, 0.6085, 0.916], ["O", 0.6086, 0.662, 0.4398], ["Ti", 0.4518, 0.2675, 0.0601], ["O", 0.3807, 0.6323, 0.367], ["O", 0.6165, 0.9762, 0.1648], ["O", 0.4988, 0.2511, 0.6128], ["O", 0.0034, 0.5526, 0.9669], ["O", 0.8578, 0.0935, 0.8155], ["O", 0.4899, 0.0053, 0.6016], ["O", 0.7929, 0.3742, 0.9799], ["O", 0.5205, 0.4896, 0.5783], ["O", 0.0511, 0.171, 0.7012], ["O", 0.9652, 0.2715, 0.4632], ["O", 0.2193, 0.4159, 0.5849], ["Ti", 0.1715, 0.8461, 0.808], ["O", 0.2073, 0.1302, 0.2175], ["Ti", 0.1628, 0.5482, 0.672], ["O", 0.4557, 0.1958, 0.1997], ["O", 0.8145, 0.8656, 0.5424], ["O", 0.2385, 0.7698, 0.2229], ["Ti", 0.2447, 0.845, 0.0892], ["Ti", 0.3559, 0.0845, 0.238], ["Ti", 0.7598, 0.726, 0.4786], ["O", 0.8126, 0.3539, 0.3324], ["P", 0.2237, 0.3411, 0.4765], ["Ti", 0.5221, 0.6055, 0.3008], ["O", 0.2648, 0.9662, 0.9104], ["O", 0.4267, 0.5569, 0.9402], ["O", 0.7664, 0.638, 0.9766], ["O", 0.5953, 0.3556, 0.1257], ["O", 0.8794, 0.6214, 0.4753], ["Ti", 0.6735, 0.8569, 0.2724], ["O", 0.0058, 0.2526, 0.2022], ["O", 0.9821, 0.7541, 0.2085], ["Ti", 0.501, 0.872, 0.0777], ["Ti", 0.5008, 0.3618, 0.492], ["O", 0.7856, 0.8648, 0.1143], ["O", 0.5888, 0.7892, 0.9717], ["O", 0.1164, 0.6932, 0.7672], ["Ti", 0.6526, 0.3968, 0.2772], ["Ti", 0.4718, 0.701, 0.8849], ["O", 0.3462, 0.3368, 0.4361], ["Ti", 0.693, 0.2707, 0.0297], ["O", 0.0669, 0.1507, 0.9744], ["O", 0.049, 0.9455, 0.8116], ["Ti", 0.2546, 0.7178, 0.3718], ["O", 0.3804, 0.1013, 0.7897], ["O", 0.734, 0.9189, 0.8558], ["O", 0.4096, 0.0319, 0.3776], ["O", 0.2584, 0.6502, 0.5876], ["Ti", 0.8517, 0.5167, 0.9343], ["Ti", 0.9605, 0.6516, 0.329], ["O", 0.9643, 0.5081, 0.2671], ["O", 0.554, 0.6467, 0.7705], ["O", 0.14, 0.3823, 0.3776], ["O", 0.3164, 0.8417, 0.4615], ["O", 0.7362, 0.0995, 0.9813], ["O", 0.0148, 0.5163, 0.6314], ["Ti", 0.8451, 0.9975, 0.4688], ["O", 0.1945, 0.4995, 0.8172], ["Ti", 0.7664, 0.0496, 0.159], ["Ti", 0.0172, 0.0934, 0.831], ["O", 0.6718, 0.5436, 0.2526], ["O", 0.2175, 0.8879, 0.6677], ["O", 0.9219, 0.8159, 0.9664], ["O", 0.3435, 0.1537, 0.9925], ["O", 0.5149, 0.4467, 0.3429], ["Ti", 0.5046, 0.1253, 0.6979], ["O", 0.7982, 0.3946, 0.5842], ["Ti", 0.3264, 0.7826, 0.629], ["P", 0.3654, 0.5261, 0.0505], ["O", 0.792, 0.7561, 0.3246], ["Ti", 0.5713, 0.6381, 0.6132], ["O", 0.1037, 0.6686, 0.394], ["Ti", 0.9829, 0.356, 0.3127], ["O", 0.2421, 0.5701, 0.0438], ["O", 0.0011, 0.0245, 0.4835], ["O", 0.649, 0.1048, 0.776], ["O", 0.7429, 0.1996, 0.1715], ["Ti", 0.7646, 0.7954, 0.9709], ["O", 0.3673, 0.9538, 0.1463], ["O", 0.5545, 0.2423, 0.9488], ["Ti", 0.8603, 0.5326, 0.6272], ["O", 0.6344, 0.2958, 0.4288], ["O", 0.7954, 0.1304, 0.5314], ["O", 0.4369, 0.5703, 0.1551], ["O", 0.3538, 0.7646, 0.7937], ["O", 0.1136, 0.9446, 0.1067], ["O", 0.7914, 0.9978, 0.3142], ["O", 0.732, 0.6483, 0.6252], ["P", 0.3671, 0.0507, 0.9122], ["O", 0.4789, 0.9896, 0.9527], ["O", 0.6093, 0.892, 0.4098], ["Ti", 0.965, 0.87, 0.1089], ["O", 0.1638, 0.7685, 0.9644], ["O", 0.3559, 0.3925, 0.0538], ["O", 0.1926, 0.2127, 0.5058], ["Ti", 0.0701, 0.1201, 0.1284], ["O", 0.5532, 0.7681, 0.2119], ["O", 0.8436, 0.5194, 0.7822], ["Ti", 0.4693, 0.918, 0.471], ["O", 0.3838, 0.7762, 0.0257]]}, "run_times": ["r²SCAN and HSE06 on the channel's crystal in our DFT code (8 atoms): 28 s on 16 vCPUs (AMD EPYC).", "melt and quench of the insulator on the channel with PET-MAD, 10 runs (234 atoms): 534 to 1,505 s each on 16 vCPUs (AMD EPYC, Intel Xeon).", "r²SCAN relaxation of the stack in our DFT code, 10 runs (234 atoms): 220 to 837 s each on 16 vCPUs (AMD EPYC, Intel Xeon).", "melt, quench and vibrations of the glass with PET-MAD, on its energy's gradient, 6 runs (107 atoms): 3,587 to 3,817 s each on 4 vCPUs (AMD EPYC).", "r²SCAN relaxation of the glass in our DFT code, 6 runs (107 atoms): 147 to 732 s each on 16 vCPUs (AMD EPYC, Intel Xeon).", "levels of the glass in our DFT code, once with HSE06 and twice with dielectric-dependent PBE0, 6 runs (107 atoms): 307 to 681 s each on 16 vCPUs (AMD EPYC, Intel Xeon)."]}